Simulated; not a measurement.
{"formula": "GaTe", "space_group": "P6_3/mmc", "property": "phonon-limited carrier mobility", "of": {"carriers": "electrons"}, "method": {"name": "Iterated Boltzmann equation with all phonons and electron–phonon matrix elements in PBEsol at the structure given, dipoles and quadrupoles included, on bands that our own script fitted to HSE06's, with spin–orbit coupling in the bands but not in the permittivities", "program": "ABINIT 10.8.3, and our DFT code for HSE06's bands", "known_error": "It leaves out defects, dopants and two-phonon scattering, and in our tests on ten mobilities it gave 0.7 to 3.2 times the measured value, and typically 1.7 times. None of those ten was across layers, where GaSe's electrons got 5 to 6.5 times their measured mobility."}, "notes": ["The conductivity mass is the harmonic mean over three axes.", "Values without an axis are means over directions.", "The phonon that bends the layers is hard to interpolate, and our own script may have corrected it, which moved that phonon by 15 to 27% in two tests.", "The acoustic phonons' share is that of the resistivity's mean over directions, on the coarser mesh of wavevectors.", "The remaining notes are on the crystal's structure and ground state.", "Without spin–orbit coupling, a narrow gap in r²SCAN+rVV10 of a compound of Sb, Te, Hg or Tl can be too wide as well as too narrow."], "caution": "Some of these results are doubtful; see the notes after them.", "structure": {"cell": {"a": 4.068, "c": 16.987}, "sites": [["Ga", "4f", "1/3", "2/3", 0.1786], ["Te", "4f", "1/3", "2/3", 0.6044]], "relaxed_in": "r²SCAN+rVV10", "starting_structure": "a calculated one from the Materials Project"}, "values": {"drift_mobility_300K_cm2_per_V_s": 300, "drift_mobility_by_axis_300K_cm2_per_V_s": {"a": 290, "c": 300}, "weighted_mobility_300K_cm2_per_V_s": 140, "diffusion_coefficient_300K_cm2_per_s": 7.8, "momentum_relaxation_time_300K_fs": 47, "acoustic_branches_share_of_resistance_to_nearest_5_percent": 20, "conductivity_mass_300K_in_electron_masses": 0.28, "conductivity_mass_by_axis_300K_in_electron_masses": {"a": 0.27, "c": 0.31}, "density_of_states_mass_of_all_valleys_300K_in_electron_masses": 0.6, "effective_density_of_states_300K_1e19_per_cm3": 1.2, "modelled_seebeck_coefficient_at_1e18_per_cm3_300K_microvolt_per_K": -380, "modelled_highest_power_factor_300K_microwatt_per_cm_K2": 16, "electronic_permittivity": 8.5, "static_permittivity": 10.3, "highest_phonon_energy_meV": 35}, "ground_state": {"method": "r²SCAN+rVV10", "program": "our DFT code", "energy_above_hull_meV_per_atom": 0, "magnetic_order": "none"}, "notes_on_the_results": {"notes": ["The electrons lie in three valleys at M. The band's next minimum is 0.60 eV further from the gap, in one valley at Γ.", "The permittivities are PBEsol's, with its gap widened by 0.68 eV, as much as HSE06 widens it between PBEsol's edges. 1/ε∞ − 1/ε₀, together with the polar phonons' energy, sets how strongly those of long wavelength scatter. At shorter wavelengths the scattering keeps more of PBEsol's own screening.", "The Seebeck coefficient and the power factor are from a model with these carriers alone, in which the conductivity is a power of the energy, fitted to the Boltzmann equation's solution. The power factor is the highest within the doping that the model covers, at about 10¹⁹ per cm³. The model leaves out scattering by dopants, screening by their carriers, and phonon drag. In our tests on 19 samples of seven crystals, within the doping that it covers, it gave 0.3 to 1.4 times the measured Seebeck coefficients, and typically 0.8 times. It gave 1.2 to 6 times four measured power factors. With a third as many wavevectors the power factor is 20% higher.", "With PBEsol's own bands (conductivity mass 0.28 mₑ) and electronic permittivity (9.8), the mobility would be about 1.1 times as high. With a third as many wavevectors for the carriers, the mobility is 8% higher, so a finer mesh would probably lower it further."]}, "run_times": {"this_property": ["ABINIT, PBEsol search for band valleys with its ground state (8 atoms, bands with spin–orbit coupling): 47 min on 32 vCPUs (AMD EPYC).", "ABINIT, PBEsol DFPT electron–phonon coupling with its ground state and iterative Boltzmann mobilities (8 atoms, 32-point q-mesh, k-meshes up to 58×58×12 near the band edge, bands with spin–orbit coupling): 3.6 h on 60 vCPUs (AMD EPYC)."]}}